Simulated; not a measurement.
{"formula": "ZrCrNi4", "space_group": "F-43m", "property": "orbital make-up of the electronic states", "method": {"name": "r²SCAN, with Löwdin's projections of the states", "program": "our DFT code", "known_error": "In our tests on 61 crystals, our DFT code and VASP agreed within 0.05 eV on a centre and 1 point on a share nine times in ten, but another choice of orbitals often changes a share by 10 to 60% of itself, and typically moves a centre by 0.1 eV, or by 0.3 for an early metal's d and 0.7 for a metal's p."}, "notes": ["Our DFT code projects the states on free atoms' orbitals, made orthogonal by Löwdin's method, and our own script averages over energy, so counts and shares are approximate.", "A shell's centre is the mean energy of the middle 80% of its filled states, over all its element's atoms, and its marks are the means around their 10% and 90% points. Its count includes its share of the bonds, so a formally empty shell has one too.", "Energies are from the Fermi level, and states are counted down to −12 eV, or −17 for Zr 4d and Cr 3d. A shell may have gaps between its marks, so its centre is a mean and needn't be a level. Weight in a distant band can pull a mark far out, and the centre too.", "Densities of states are of both spins, and are converged to about 5%, except beside narrow peaks and in dips. Those at the Fermi level are averaged over about 0.1 eV, so beside a steep edge they take in its tail.", "The rest of the states lies in shells that aren't named, such as most elements' outer s, or in no orbital, as between the atoms. Most metals' empty p shells aren't projected on, so their neighbours' counts and shares take in part of that weight.", "The remaining notes are on the crystal's structure and ground state.", "r²SCAN puts the magnetic metals Cr, Fe and Co too low in energy beside many of their compounds, so one that has been made can seem unstable, most of all where that element is among its competing phases.", "r²SCAN can give a metal moments that are too large, or that the real one lacks, and can choose the wrong order."], "values": {"filled_shells": {"Zr 4d": {"electrons_per_atom": 3.2, "centre_eV": -2.68, "lower_mark_eV": -4.8, "upper_mark_eV": -0.6}, "Cr 3d": {"electrons_per_atom": 5.0, "centre_eV": -1.83, "lower_mark_eV": -3.9, "upper_mark_eV": -0.5}, "Ni 3d": {"electrons_per_atom": 8.8, "centre_eV": -2.13, "lower_mark_eV": -3.8, "upper_mark_eV": -0.7}}, "states_at_the_fermi_level_per_eV_per_atom": 0.67, "mean_states_per_eV_per_atom_in_ranges_from_the_fermi_level": {"−1.5 to 0 eV": 1.77, "−0.3 to 0 eV": 0.85, "0 to 0.3 eV": 0.57, "0 to 1.5 eV": 0.63}, "shares_at_the_fermi_level_percent": {"Ni 3d": 59, "Cr 3d": 15, "Zr 4d": 11, "the rest": 14}, "states_at_the_fermi_level_per_eV_per_atom_of_its_element": {"Zr 4d": 0.46, "Cr 3d": 0.62, "Ni 3d": 0.6}}, "structure": {"cell": {"a": 6.755}, "sites": [["Zr", "4a", 0, 0, 0], ["Cr", "4c", 0.25, 0.25, 0.25], ["Ni", "16e", 0.6241, 0.6241, 0.6241]], "relaxed_in": "r²SCAN", "starting_structure": "a calculated one from the Alexandria database"}, "ground_state": {"method": "r²SCAN", "program": "our DFT code", "energy_above_hull_meV_per_atom": 13, "magnetic_order": "antiferromagnetic"}, "notes_on_the_results": {"notes": ["Within 1.5 eV of the Fermi level the density of states, per eV and atom and averaged over about 0.1 eV, is highest (2.43) at −0.85 eV. Within 1.5 eV of the Fermi level it is lowest (0.52) at +1.20 eV."]}, "run_times": {"this_property": ["Our DFT code, r²SCAN single point with density of states (24 atoms, 192 k-points, 980-point k-mesh for the density of states, spin-polarised): 4.6 min on 16 vCPUs (Intel Xeon)."]}}